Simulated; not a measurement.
{"material": "Cu₃Au(111) on Ta₂C(01−11) (anti-CdI₂ structure)", "family": "metal films on conducting carbides and nitrides", "design": {"metal": "Cu3Au(111)", "substrate": "Ta2C(01-11)"}, "interface": "Cu₃Au(111) on Ta₂C(01−11) (anti-CdI₂ structure)", "metal_structure": "L1₂", "model": "A clean film on a clean face, at 0 K. It is strained to a common cell with at least six of its atoms to a layer, and never to a smaller one or a multiple of that, even where the two lattices match, so it usually meets the face at many different sites. The work of adhesion is the work to part them, or twice the metal's surface energy if that is less. The contact angle follows from it by the Young–Dupré equation.", "method": "r²SCAN+rVV10 with PAW at 450 eV, in the DFT code. The learned potential PET-MAD searched for the face's reconstruction and the film's placing, and DFT relaxed the lowest that it found, with the ceramic's lower half held and the film's outer layers rigid. There is no dipole correction. Each material's crystal and surface energy, and an insulator's band edges, were calculated once beforehand, and aren't among this design's timed runs.", "check_against_measurements": {"summary": "The work of adhesion was compared with published wetting, mostly read at second hand (Samsonov 1980, Xiao 1996, Nicholas 1998, Frage 2002, and others). Nearly all is of liquid drops, whose works were divided by 0.78, the median ratio of the liquids' measured tensions to the calculated surface energies. Only six pairs on these crystals were scored, too few for a verdict. Changes between Ag, Cu, Co and Ni on TiN were 0.89 J/m² off, against 1.68 for predicting none. The one change of substrate was 2.7 J/m² off, against a single doubtful angle for Co on ZrN, so the least change is supported only for a change of metal. On TiN and TiC, Ag, Cu, Co and Sn came out 0.5 to 1.2 J/m² too high. Pairs that reacted in the laboratory or were disputed were left out, though some are allowed here, such as Co on TiC. The angle was not scored, and the height is unchecked. Those six are all on the rock salt structure. Two that were found later, Cu on Mo₂C and Ag on Ti₂SnC, were missed by 0.1 and 0.2 J/m². The second was calculated to wet fully, so its value is just twice silver's surface energy. The other structures are unchecked, as are films of Sb, Bi and compounds.", "properties": {"work of adhesion": {"bar": "missed, with an error in a change of 1.30 J/m² where at most 0.45 was allowed, on 4 independent changes where 8 were needed", "least_change_taken_as_resolved": "1.5 J/m²"}}}, "known_limit": "The work to part is the strained film's, while the metal's surface energy is the unstrained one. The contact angle, the cap on the work of adhesion and any interface energy therefore mix the two, and may be biased where the strain changes the film's area by over 5%, as it does in this cell. The size of that bias wasn't calculated.", "warnings": ["The film is perfectly ordered, and none of its elements is let gather at a face. Its contact angle is only formal."], "work_of_adhesion_J_per_m2": 3.14, "work_to_part_J_per_m2": 3.14, "work_to_part_before_sides_relax_J_per_m2": 3.72, "work_to_part_by_PET_MAD_J_per_m2": 2.66, "given_back_as_sides_relax_J_per_m2": {"film": 0.48, "ceramic": 0.1}, "contact_angle_degrees": 22, "metal_surface_energy_J_per_m2": 1.63, "ceramic_surface_energy_mean_of_both_faces_J_per_m2": 3.0, "first_layer_above_highest_ceramic_atom_angstrom": 2.03, "first_layer_to_nearest_ceramic_atom": {"Au–Ta": {"least_angstrom": 2.66, "mean_angstrom": 2.77, "film_atoms": 4, "film_atoms_near_the_least": 4, "near_means_within_angstrom": 0.35}, "Au–C": {"least_angstrom": 2.33, "mean_angstrom": 2.93, "film_atoms": 4, "film_atoms_near_the_least": 2, "near_means_within_angstrom": 0.35}, "Cu–Ta": {"least_angstrom": 2.53, "mean_angstrom": 2.66, "film_atoms": 12, "film_atoms_near_the_least": 12, "near_means_within_angstrom": 0.35}, "Cu–C": {"least_angstrom": 2.05, "mean_angstrom": 2.89, "film_atoms": 12, "film_atoms_near_the_least": 4, "near_means_within_angstrom": 0.35}}, "in_the_top_angstrom_of_a_cell_of_the_bare_face": "1 C and 2 Ta", "area_angstrom2": 104.6, "film_principal_strains": [0.0689, 0.0227], "angle_as_laid_between_film_shortest_in_plane_bond_and_face_shortest_repeat_degrees": 31.1, "k_mesh": [3, 2, 1], "crystals": ["Ta₂C is indexed in P-3m1, with a = 3.103 Å, c = 4.933 Å, as DFT relaxed it. It started from the Crystallography Open Database's entry 8101059, which PET-MAD relaxed first.", "Cu₃Au is indexed in Pm-3m, with a = 3.716 Å, as DFT relaxed it. It started from the Crystallography Open Database's entry 9013496, which PET-MAD relaxed first."], "structure_relaxed_by_PET_MAD": {"cell_angstrom": [[-9.308, 0.0, 0.0], [0.0, -11.234, 0.0], [0.0, 0.0, 26.89]], "elements": ["Ta", "Ta", "Ta", "Ta", "Ta", "Ta", "C", "C", "C", "C", "C", "C", "Ta", "Ta", "Ta", "Ta", "Ta", "Ta", "Ta", "Ta", "Ta", "Ta", "Ta", "Ta", "C", "C", "C", "C", "C", "C", "Ta", "Ta", "Ta", "Ta", "Ta", "Ta", "Ta", "Ta", "Ta", "Ta", "Ta", "Ta", "C", "C", "C", "C", "C", "C", "Ta", "Ta", "Ta", "Ta", "Ta", "Ta", "Ta", "Ta", "Ta", "Ta", "Ta", "Ta", "C", "C", "C", "C", "C", "C", "Ta", "Ta", "Ta", "Ta", "Ta", "Ta", "Cu", "Cu", "Cu", "Cu", "Cu", "Cu", "Cu", "Cu", "Cu", "Cu", "Cu", "Cu", "Au", "Au", "Au", "Au", "Cu", "Cu", "Cu", "Cu", "Cu", "Cu", "Cu", "Cu", "Cu", "Cu", "Cu", "Cu", "Au", "Au", "Au", "Au", "Cu", "Cu", "Cu", "Cu", "Cu", "Cu", "Cu", "Cu", "Cu", "Cu", "Cu", "Cu", "Au", "Au", "Au", "Au", "Cu", "Cu", "Cu", "Cu", "Cu", "Cu", "Cu", "Cu", "Cu", "Cu", "Cu", "Cu", "Au", "Au", "Au", "Au"], "positions_angstrom": [[-6.205, -4.563, 5.564], [-3.102, -4.563, 5.564], [-4.654, -10.181, 5.564], [-9.308, -4.563, 5.564], [-1.551, -10.181, 5.564], [-7.757, -10.181, 5.564], [-7.757, -3.072, 5.5], [-4.654, -3.072, 5.5], [-6.205, -8.689, 5.5], [-1.551, -3.072, 5.5], [-3.103, -8.689, 5.5], [-9.308, -8.689, 5.5], [-6.206, -1.592, 5.847], [-3.103, -1.592, 5.847], [-4.654, -7.21, 5.847], [0.0, -1.592, 5.847], [-1.551, -7.21, 5.847], [-7.757, -7.21, 5.847], [-7.757, -3.292, 7.819], [-4.654, -3.292, 7.819], [-6.206, -8.91, 7.819], [-1.552, -3.292, 7.819], [-3.103, -8.91, 7.819], [-0.0, -8.91, 7.819], [-6.206, -1.761, 7.987], [-3.103, -1.761, 7.987], [-4.654, -7.378, 7.987], [-0.0, -1.761, 7.987], [-1.551, -7.378, 7.987], [-7.757, -7.378, 7.987], [-7.757, -0.232, 8.174], [-4.654, -0.232, 8.174], [-6.206, -5.849, 8.174], [-1.551, -0.232, 8.174], [-3.103, -5.849, 8.174], [0.0, -5.849, 8.174], [-6.204, -2.005, 10.195], [-3.094, -1.993, 10.183], [-4.663, -7.615, 10.179], [0.001, -1.992, 10.18], [-1.555, -7.62, 10.194], [-7.762, -7.607, 10.179], [-7.75, -0.466, 10.381], [-4.65, -0.47, 10.382], [-6.21, -6.078, 10.387], [-1.546, -0.46, 10.388], [-3.11, -6.086, 10.383], [-0.007, -6.085, 10.395], [-7.766, -4.562, 10.529], [-4.66, -4.554, 10.502], [-6.198, -10.178, 10.513], [-1.56, -4.563, 10.512], [-3.102, -10.176, 10.499], [-9.301, -10.178, 10.517], [-7.734, -0.63, 12.552], [-4.65, -0.66, 12.557], [-6.206, -6.231, 12.54], [-1.545, -0.608, 12.55], [-3.114, -6.27, 12.555], [-9.345, -6.259, 12.581], [-7.763, -4.745, 12.76], [-4.671, -4.738, 12.702], [-6.196, -10.36, 12.776], [-1.572, -4.748, 12.752], [-3.09, -10.355, 12.699], [0.019, -10.361, 12.76], [-6.203, -3.259, 12.963], [-3.109, -3.277, 12.835], [-4.647, -8.904, 12.84], [-0.035, -3.283, 12.809], [-1.543, -8.88, 12.915], [-7.725, -8.884, 12.808], [-15.455, -0.929, 14.931], [-11.016, -9.488, 15.435], [-15.651, -7.165, 15.01], [-10.742, -4.534, 14.865], [-15.586, -3.446, 15.542], [-10.988, -1.975, 14.784], [-15.562, -9.638, 14.969], [-11.24, -6.906, 14.898], [-13.454, -2.314, 15.032], [-8.942, 0.605, 14.842], [-13.374, -7.983, 15.148], [-8.1, -5.065, 14.756], [-8.427, -2.042, 15.002], [-13.128, 0.393, 15.087], [-8.862, -7.844, 15.03], [-13.576, -5.164, 15.02], [-9.568, -0.893, 17.064], [-14.142, -9.424, 17.138], [-9.528, -6.421, 17.074], [-14.005, -3.872, 17.282], [-9.453, -3.757, 16.948], [-14.136, -0.945, 17.154], [-9.389, -9.326, 17.216], [-14.141, -6.581, 17.164], [-7.331, -2.287, 17.337], [-11.857, 0.365, 17.301], [-7.2, -8.042, 17.174], [-11.818, -5.192, 17.079], [-11.792, -2.409, 17.138], [-7.196, 0.41, 17.068], [-11.806, -7.928, 17.245], [-7.132, -5.273, 17.132], [-7.882, -3.769, 19.244], [-12.536, -0.961, 19.244], [-7.882, -9.386, 19.244], [-12.536, -6.578, 19.244], [-7.882, -0.961, 19.244], [-12.536, -9.386, 19.244], [-7.882, -6.578, 19.244], [-12.536, -3.769, 19.244], [-10.209, -2.365, 19.244], [-14.863, 0.444, 19.244], [-10.209, -7.982, 19.244], [-14.863, -5.174, 19.244], [-14.863, -2.365, 19.244], [-10.209, 0.444, 19.244], [-14.863, -7.982, 19.244], [-10.209, -5.174, 19.244], [-15.638, -0.961, 21.39], [-10.984, -9.386, 21.39], [-15.638, -6.578, 21.39], [-10.984, -3.769, 21.39], [-15.639, -3.769, 21.39], [-10.984, -0.961, 21.39], [-15.639, -9.386, 21.39], [-10.984, -6.578, 21.39], [-13.311, -2.365, 21.39], [-8.657, 0.444, 21.39], [-13.311, -7.982, 21.39], [-8.657, -5.174, 21.39], [-8.657, -2.365, 21.39], [-13.312, 0.444, 21.39], [-8.657, -7.982, 21.39], [-13.312, -5.174, 21.39]]}, "structure_relaxed_by_DFT": {"cell_angstrom": [[-9.308, 0.0, 0.0], [0.0, -11.234, 0.0], [0.0, 0.0, 26.89]], "elements": ["Ta", "Ta", "Ta", "Ta", "Ta", "Ta", "C", "C", "C", "C", "C", "C", "Ta", "Ta", "Ta", "Ta", "Ta", "Ta", "Ta", "Ta", "Ta", "Ta", "Ta", "Ta", "C", "C", "C", "C", "C", "C", "Ta", "Ta", "Ta", "Ta", "Ta", "Ta", "Ta", "Ta", "Ta", "Ta", "Ta", "Ta", "C", "C", "C", "C", "C", "C", "Ta", "Ta", "Ta", "Ta", "Ta", "Ta", "Ta", "Ta", "Ta", "Ta", "Ta", "Ta", "C", "C", "C", "C", "C", "C", "Ta", "Ta", "Ta", "Ta", "Ta", "Ta", "Cu", "Cu", "Cu", "Cu", "Cu", "Cu", "Cu", "Cu", "Cu", "Cu", "Cu", "Cu", "Au", "Au", "Au", "Au", "Cu", "Cu", "Cu", "Cu", "Cu", "Cu", "Cu", "Cu", "Cu", "Cu", "Cu", "Cu", "Au", "Au", "Au", "Au", "Cu", "Cu", "Cu", "Cu", "Cu", "Cu", "Cu", "Cu", "Cu", "Cu", "Cu", "Cu", "Au", "Au", "Au", "Au", "Cu", "Cu", "Cu", "Cu", "Cu", "Cu", "Cu", "Cu", "Cu", "Cu", "Cu", "Cu", "Au", "Au", "Au", "Au"], "positions_angstrom": [[-6.205, -4.563, 5.564], [-3.102, -4.563, 5.564], [-4.654, -10.181, 5.564], [-9.308, -4.563, 5.564], [-1.551, -10.181, 5.564], [-7.757, -10.181, 5.564], [-7.757, -3.072, 5.5], [-4.654, -3.072, 5.5], [-6.205, -8.689, 5.5], [-1.551, -3.072, 5.5], [-3.103, -8.689, 5.5], [-9.308, -8.689, 5.5], [-6.206, -1.592, 5.847], [-3.103, -1.592, 5.847], [-4.654, -7.21, 5.847], [0.0, -1.592, 5.847], [-1.551, -7.21, 5.847], [-7.757, -7.21, 5.847], [-7.757, -3.292, 7.819], [-4.654, -3.292, 7.819], [-6.206, -8.91, 7.819], [-1.552, -3.292, 7.819], [-3.103, -8.91, 7.819], [-0.0, -8.91, 7.819], [-6.206, -1.761, 7.987], [-3.103, -1.761, 7.987], [-4.654, -7.378, 7.987], [0.0, -1.761, 7.987], [-1.551, -7.378, 7.987], [-7.757, -7.378, 7.987], [-7.757, -0.232, 8.174], [-4.654, -0.232, 8.174], [-6.206, -5.849, 8.174], [-1.551, -0.232, 8.174], [-3.103, -5.849, 8.174], [0.0, -5.849, 8.174], [-6.213, -2.005, 10.166], [-3.1, -1.988, 10.155], [-4.666, -7.603, 10.152], [-0.008, -1.989, 10.162], [-1.561, -7.62, 10.172], [-7.766, -7.601, 10.159], [-7.766, -0.462, 10.355], [-4.653, -0.463, 10.344], [-6.218, -6.066, 10.356], [-1.555, -0.449, 10.358], [-3.12, -6.079, 10.359], [-0.01, -6.079, 10.368], [-7.776, -4.545, 10.515], [-4.666, -4.54, 10.493], [-6.209, -10.177, 10.492], [-1.568, -4.559, 10.499], [-3.11, -10.161, 10.488], [-9.309, -10.16, 10.508], [-7.746, -0.632, 12.517], [-4.675, -0.666, 12.494], [-6.222, -6.217, 12.506], [-1.554, -0.589, 12.517], [-3.124, -6.271, 12.526], [-9.363, -6.256, 12.538], [-7.775, -4.741, 12.742], [-4.682, -4.732, 12.697], [-6.208, -10.379, 12.772], [-1.585, -4.751, 12.756], [-3.112, -10.353, 12.695], [-0.001, -10.351, 12.744], [-6.216, -3.23, 12.923], [-3.114, -3.268, 12.819], [-4.677, -8.888, 12.79], [-0.048, -3.275, 12.802], [-1.567, -8.851, 12.913], [-7.732, -8.888, 12.794], [-15.419, -1.003, 14.849], [-10.96, -9.422, 15.385], [-15.493, -7.323, 14.9], [-10.774, -4.401, 14.852], [-15.624, -3.491, 15.448], [-10.999, -1.879, 14.736], [-15.469, -9.784, 14.838], [-11.062, -6.791, 14.846], [-13.452, -2.344, 15.003], [-8.944, 0.591, 14.808], [-13.143, -7.922, 14.969], [-8.113, -5.144, 14.723], [-8.43, -2.027, 14.954], [-12.957, 0.31, 14.952], [-8.755, -7.816, 15.002], [-13.628, -5.169, 14.956], [-9.545, -0.906, 17.003], [-14.076, -9.395, 16.957], [-9.513, -6.361, 16.967], [-14.009, -3.851, 17.17], [-9.385, -3.74, 16.901], [-14.092, -0.892, 17.055], [-9.348, -9.298, 17.136], [-14.107, -6.63, 17.044], [-7.261, -2.263, 17.233], [-11.814, 0.378, 17.194], [-7.141, -8.057, 17.076], [-11.822, -5.188, 16.975], [-11.767, -2.431, 17.065], [-7.168, 0.419, 16.963], [-11.762, -7.891, 17.162], [-7.079, -5.305, 17.052], [-7.865, -3.758, 19.134], [-12.52, -0.949, 19.134], [-7.865, -9.375, 19.134], [-12.52, -6.566, 19.134], [-7.865, -0.949, 19.134], [-12.52, -9.375, 19.134], [-7.865, -6.566, 19.134], [-12.52, -3.758, 19.134], [-10.193, -2.353, 19.134], [-14.847, 0.455, 19.134], [-10.193, -7.97, 19.134], [-14.847, -5.162, 19.134], [-14.847, -2.353, 19.134], [-10.193, 0.455, 19.134], [-14.847, -7.97, 19.134], [-10.193, -5.162, 19.134], [-15.622, -0.949, 21.279], [-10.968, -9.375, 21.279], [-15.622, -6.566, 21.279], [-10.968, -3.758, 21.279], [-15.622, -3.758, 21.279], [-10.968, -0.949, 21.279], [-15.622, -9.375, 21.279], [-10.968, -6.566, 21.279], [-13.295, -2.353, 21.279], [-8.641, 0.455, 21.279], [-13.295, -7.97, 21.279], [-8.641, -5.162, 21.279], [-8.641, -2.353, 21.279], [-13.295, 0.455, 21.279], [-8.641, -7.97, 21.279], [-13.295, -5.162, 21.279]]}, "run_times": ["search of a film's placings with PET-MAD (136 atoms): 121 s on 16 vCPUs (Intel Xeon).", "r²SCAN+rVV10 relaxation of a slab, 5 runs (64 to 136 atoms): 29 to 1,094 s each on 16 vCPUs (AMD EPYC, Intel Xeon)."]}